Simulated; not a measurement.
{"fragment": "CH3CH2C", "formula": "C3H5", "face": "Mo(110)", "about": "Part of a network of reactions for the thermal atomic layer deposition of Mo on itself. The slab was cut from the crystal at rev-vdW-DF2's lattice (a = 3.149 Å), and is 6.7 Å thick, with its lowest 50% of atoms held. In rev-vdW-DF2's tests of this slab with Cl, CO and an adatom, a finer k-mesh than the energies' moved an energy of adsorption by up to 0.03 eV (1.5%), a wider cell (where the site was the same) by 0.02 eV (0.8%), and more held layers by 0.02 eV (0.9%), where the percentages are of those energies' mean size. ", "method": "Plane-wave PAW DFT. rev-vdW-DF2 made the structures and vibrations, from starts that learned potentials proposed, and r²SCAN+rVV10, optB88-vdW and RPBE are single points on those structures. optB88-vdW is close kin to rev-vdW-DF2, so their agreement shows little, and RPBE has no dispersion, so it binds large fragments too weakly. A star marks what is adsorbed. Each fragment is alone in its cell on a clean face, where a film that grows is crowded and rough. Energies are electronic, with no zero-point energy unless they say so. The slab is Mo64, with its lowest 32 atoms held, in a cell of 1.12 nm² by 25 Å, with a dipole correction. Its k-mesh is 2×2 shifted for structures and 3×3 for energies, which are extrapolated from a Gaussian smearing of 0.2 eV. Each energy had a search for lower electronic states. rev-vdW-DF2's also tested for a magnet, and the other methods have spin only where it found one. Free molecules and solids were relaxed in rev-vdW-DF2 too, in cells and meshes of their own, and each method has one cutoff for them and the slab. Atoms count as bonded within 1.22 times the sum of their covalent radii plus 0.1 Å, and hollows of different stacking aren't told apart. Wavenumbers are with the slab held still, so by the reduced mass the stretch of a bond to one of its atoms is too low, by up to about half where that atom is much the lighter.", "search": "The learned potential PET-MAD relaxed 112 starts, which were made by docking it at random sites. It then tried 64 changes to the lowest. Another learned potential relaxed 144 more starts. DFT relaxed 3 of the proposed structures.", "known_errors": ["Against 9 binding energies of H, O and small molecules on Ru, Rh and Ir, derived from measurements, the mean absolute error was 0.33 eV (29% of the mean size) in rev-vdW-DF2, 0.49 (43%) in r²SCAN+rVV10, 0.33 (29%) in optB88-vdW and 0.29 (25%) in RPBE. In rev-vdW-DF2, all of them were too strong. RPBE's error is mostly that of NH₃ and two alkanes, which it binds too weakly or not at all. In rev-vdW-DF2, 7 differences between them of over 0.2 eV (0.61 on average) were 25% off, and 100% had the right sign. So rev-vdW-DF2 missed our pass mark (0.2 eV and 25%, with differences under 50% off and 85% right in sign). Trends between faces are barely tested. No measured case had a halogen, a precursor or a large ligand, or was on Mo or a compound.", "A random 75 early fragments were searched again, about three times as hard and from another seed. In rev-vdW-DF2 that found a state over 0.1 eV lower (3% of a mean formation energy) in 6 of them, by at most 0.8 eV. The larger ones among them had had about 50 to 65 starts on PET-MAD, where later ones have 112."], "first_starts_that_became_something_else_on_PET-MAD": {"CH3CHCH*": 1}, "formation_energy_eV": {"reaction": "3 CH4(g) → CH3CH2C* + 3.5 H2(g)", "rev-vdW-DF2": 1.23, "r²SCAN+rVV10": 1.37, "optB88-vdW": 1.24, "RPBE": 2.16, "range": "0.93 eV, 62% of their mean size (0.14 eV without RPBE)", "signs": "agree"}, "in_rev-vdW-DF2": {"bonded": "C to 4 Mo", "bonds_to_the_slab_Å": {"C1–Mo(s)": [2.07, 2.08, 2.47, 2.51]}, "own_bonds_Å": {"C1–C2": 1.52, "C2–H3": 1.11, "C2–H4": 1.11, "C2–C5": 1.53, "C5–H6": 1.1, "C5–H7": 1.11, "C5–H8": 1.1}, "bader_charge_e": -0.88, "bader_charges_e": {"C1": -0.94, "C2": 0.06, "H3": 0.01, "H4": -0.0, "C5": 0.02, "H6": -0.01, "H7": -0.02, "H8": 0.0}, "work_function_eV": {"clean": 4.84, "with_it": 4.56}, "d_band_centre_of_the_bonded_atoms_when_clean_eV": -0.21, "largest_move_of_a_slab_atom_Å": 0.09, "wavenumbers_cm-1": "48 71 105 163 261 310 426 507 755 897 1021 1025 1047 1222 1259 1348 1407 1428 1434 2882 2896 2917 2975 3008", "structure_Å": "C1 0.00 0.00 1.30; C2 -0.08 -0.10 2.82; H3 0.94 -0.17 3.23; H4 -0.59 -1.04 3.10; C5 -0.83 1.08 3.45; H6 -0.29 2.03 3.26; H7 -1.84 1.18 3.02; H8 -0.93 0.95 4.54; Mo(s) -1.78 1.25 0.06; Mo(s) -0.97 -1.34 0.04; Mo(s) 0.93 1.34 0.03; Mo(s) 1.74 -1.24 0.06"}, "run_times": ["a search for a fragment's poses with the learned potential PET-MAD (72 atoms): 232 s on 16 vCPUs (AMD EPYC).", "relaxations with a learned potential, and not DFT (72 atoms): 18 s on one shared H100.", "rev-vdW-DF2 relaxation of a slab, 4 runs (64 to 72 atoms): 29 to 161 s each on 16 vCPUs (AMD EPYC).", "rev-vdW-DF2 single point on a slab, with a search for lower electronic states, 3 runs (64 to 72 atoms): 20 to 380 s each on 16 vCPUs (AMD EPYC).", "r²SCAN+rVV10 single point on a slab, with a search for lower electronic states, 2 runs (64 to 72 atoms): 166 to 218 s each on 16 vCPUs (AMD EPYC).", "optB88-vdW single point on a slab, with a search for lower electronic states, 2 runs (64 to 72 atoms): 41 to 48 s each on 16 vCPUs (AMD EPYC).", "RPBE single point on a slab, with a search for lower electronic states, 2 runs (64 to 72 atoms): 45 to 47 s each on 16 vCPUs (AMD EPYC).", "rev-vdW-DF2 force constants of an adsorbate by finite differences in the DFT code, 2 runs (72 atoms): 403 to 525 s each on 16 vCPUs (AMD EPYC)."]}